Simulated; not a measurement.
{"formula": "Ti6GaGe", "space_group": "P-6m2", "property": "orbital make-up of the electronic states", "method": {"name": "r²SCAN, with Löwdin's projections of the states", "program": "our DFT code", "known_error": "In our tests on 61 crystals, our DFT code and VASP agreed within 0.05 eV on a centre and 1 point on a share nine times in ten, but another choice of orbitals often changes a share by 10 to 60% of itself, and typically moves a centre by 0.1 eV, or by 0.3 for an early metal's d and 0.7 for a metal's p."}, "notes": ["Our DFT code projects the states on free atoms' orbitals, made orthogonal by Löwdin's method, and our own script averages over energy, so counts and shares are approximate.", "A shell's centre is the mean energy of the middle 80% of its filled states, over all its element's atoms, and its marks are the means around their 10% and 90% points. Its count includes its share of the bonds, so a formally empty shell has one too.", "Energies are from the Fermi level, and states are counted down to −17 eV. A shell may have gaps between its marks, so its centre is a mean and needn't be a level. Weight in a distant band can pull a mark far out, and the centre too.", "Densities of states are of both spins, and are converged to about 5%, except beside narrow peaks and in dips. Those at the Fermi level are averaged over about 0.1 eV, so beside a steep edge they take in its tail.", "The rest of the states lies in shells that aren't named, such as most elements' outer s, or in no orbital, as between the atoms. Most metals' empty p shells aren't projected on, so their neighbours' counts and shares take in part of that weight."], "values": {"filled_shells": {"Ti 3d": {"electrons_per_atom": 3.0, "centre_eV": -1.42, "lower_mark_eV": -3.7, "upper_mark_eV": -0.4}, "Ga 4s": {"electrons_per_atom": 1.2, "centre_eV": -7.15, "lower_mark_eV": -7.6, "upper_mark_eV": -4.3}, "Ga 4p": {"electrons_per_atom": 2.8, "centre_eV": -2.68, "lower_mark_eV": -4.6, "upper_mark_eV": -1.1}, "Ge 4s": {"electrons_per_atom": 1.4, "centre_eV": -9.45, "lower_mark_eV": -10.0, "upper_mark_eV": -6.4}, "Ge 4p": {"electrons_per_atom": 3.3, "centre_eV": -3.42, "lower_mark_eV": -4.8, "upper_mark_eV": -1.7}}, "states_at_the_fermi_level_per_eV_per_atom": 0.56, "mean_states_per_eV_per_atom_in_ranges_from_the_fermi_level": {"−1.5 to 0 eV": 0.94, "−0.3 to 0 eV": 0.41, "0 to 0.3 eV": 0.97, "0 to 1.5 eV": 1.08}, "shares_at_the_fermi_level_percent": {"Ti 3d": 85, "Ga 4p": 5, "Ge 4p": 4, "the rest": 6}, "states_at_the_fermi_level_per_eV_per_atom_of_its_element": {"Ti 3d": 0.64, "Ga 4s": 0.006, "Ga 4p": 0.22, "Ge 4s": 0.007, "Ge 4p": 0.17}}, "structure": {"cell": {"a": 5.676, "c": 4.597}, "sites": [["Ti", "3j", 0.4957, 0.5043, 0], ["Ti", "3k", 0.8368, 0.1632, 0.5], ["Ga", "1a", 0, 0, 0], ["Ge", "1d", "1/3", "2/3", 0.5]], "relaxed_in": "r²SCAN", "starting_structure": "a calculated one from the Alexandria database"}, "ground_state": {"method": "r²SCAN", "program": "our DFT code", "energy_above_hull_meV_per_atom": 28, "magnetic_order": "none"}, "notes_on_the_results": {"notes": ["Within 1.5 eV of the Fermi level the density of states, per eV and atom and averaged over about 0.1 eV, is highest (1.82) at +0.55 eV. It stays above half of that from +0.12 to +0.83 eV. Within 1.5 eV of the Fermi level it is lowest (0.37) at −1.30 eV."]}, "run_times": {"this_property": ["Our DFT code, r²SCAN single point with density of states (8 atoms, 392 k-points, 14×14×14 k-mesh for the density of states): 64 s on 4 vCPUs (AMD EPYC)."]}}